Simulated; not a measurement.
{"formula": "CuC2N3", "space_group": "Cmcm", "property": "band gap's change with temperature", "method": {"name": "the non-adiabatic theory of Allen, Heine and Cardona, with r²SCAN's electrons and harmonic phonons from displaced atoms in a supercell", "program": "VASP 6.6.1, with our DFT code for the Born charges and the electronic permittivity; UPET 0.3.1 for the learned potentials; phonopy 4.13.0 to test the phonons; and our own scripts for the force constants, the longest polar waves and Fröhlich's estimate", "known_error": "In our tests on tetrahedral group IV, III–V and II–VI semiconductors, 12 slopes near 300 K were typically 12% off measurement, mostly too gentle, and 15 zero-point shifts 40% off (most against the values in Miglio et al., arXiv:2011.12765), mostly too large in size, but other crystals may err far more: in LiH the method missed nearly all of the gap's measured fall from 0 to 300 K."}, "notes": ["Any expansion would have been doubtful here, as the learned potential that gives it has no dispersion, which layers, chains and molecules need.", "The phonons were calculated in one supercell, of 180 atoms and with one wave vector for its electrons, and interpolated to a mesh of 24×24×6, with a correction for longer polar waves.", "A broadening of the levels by 20 meV leaves the polar phonons' part of the slope unsure by about 20%, and usually too steep.", "Each shift, and each change of the cell, is from the static crystal, whose atoms are at rest. A band edge's shift is positive upward in energy. The edges' wave vectors are the ground state's, and a real or warm crystal may order its valleys otherwise. Excitons, spin–orbit coupling and the phonons' anharmonicity are left out.", "The vibrations are calculated without rVV10, in the cell that was relaxed with it.", "The real gap of some compounds of Cu widens with warming. If this is such a crystal, even the slope's sign may be wrong. After our tests, and with our DFT code, this method gave PbTe +0.03 meV/K in all and −0.08 at a fixed lattice, against a measured +0.3 to +0.5 (quoted in arXiv:1809.02643).", "Fröhlich's binding, αħω, is what the field of the polar phonons alone would give a carrier at its band edge, and is only for comparison. Its mass is the square of the mean of √m over directions and over the edge's bands, a polar phonon's energy from the edge.", "A band edge's k is in the reciprocal vectors of the cell that is given.", "The remaining notes are on the crystal's structure and ground state.", "The gap in r²SCAN+rVV10 is typically 20 to 30% too narrow, by our tests."], "caution": "Some of these results are doubtful; see the notes after them.", "structure": {"cell": {"a": 3.37, "b": 5.791, "c": 15.611}, "sites": [["Cu", "4a", 0, 0, 0], ["C", "8f", 0, 0.1842, 0.1767], ["N", "4c", 0, 0.2846, 0.25], ["N", "8f", 0, 0.1197, 0.1059]], "relaxed_in": "r²SCAN+rVV10", "starting_structure": "a calculated one from the Materials Cloud three-dimensional crystals database, as copied in the data set Massive Atomic Diversity"}, "values": {"slope_at_300_K_meV_per_K": null, "zero_point_shift_meV": null, "shift_at_300_K_meV": null}, "ground_state": {"method": "r²SCAN+rVV10", "program": "our DFT code", "energy_above_hull_meV_per_atom": 346, "band_gap_eV": 2.29, "magnetic_order": "none"}, "notes_on_the_results": {"notes": ["No value is given.", "In r²SCAN a phonon branch is imaginary or nearly so between the wave vectors that were calculated.", "Either the crystal is close to a distortion or the interpolation fails, and harmonic averages can't be trusted.", "The run's numbers follow all the same, and may be far off.", "Relaxed again for the vibrations, in the same cell, the atoms move by up to 0.03 Å.", "At a fixed lattice, zero-point motion moves the valence edge (at the zone-boundary point k = (0, 1, 0)) by +75 meV and the conduction edge (at the zone-boundary point k = (0.5, 0.5, 0)) by −82, and so the gap by −158.", "At 300 K these are −318, −77 and +241 meV.", "For comparison, the long-range field of polar phonons alone would bind a hole by 59 meV (α = 2.2, with ⟨√m⟩² = 1.7 electron masses), and an electron by 29 meV (α = 1, with ⟨√m⟩² = 0.43 electron masses).", "That is Fröhlich's αħω, with ε∞ = 4.4, ε₀ = 5.7 and a mean polar phonon of 29 meV.", "The phonons' mean energy is 77 meV.", "The atoms' root mean square displacements along one axis at 0 and 300 K are, in pm: C 6.6 and 14.8; N 7.5 and 17.1; Cu 6.4 and 19.8.", "The crystal distorts, or has imaginary modes at rest or under a slight strain, in the learned potential PET-OMAD, which relaxes the structure in place of DFT.", "The thermal expansion is left out, since in the learned potential PET-MAD, which relaxes the structure in place of DFT, some modes change so steeply with strain that the approximation fails by 300 K, as it does near a soft mode or in a very anharmonic crystal.", "Taken at face value it gives a mean linear coefficient of 36.7 × 10⁻⁶/K.", "Without the expansion there are no totals.", "At a fixed lattice, the gap changes by +1.243 meV/K near 300 K.", "None of these shifts is settled.", "Halving that mesh moves the shifts at 0 and 300 K by 13 and 15 meV, and the slope by 0.11 meV/K.", "Some phonons come out imaginary or next to zero from the interpolation, and the imaginary ones are left out.", "Cu moves so far that anharmonicity, which is left out, probably matters at 300 K.", "In a first supercell, of 108 atoms, a phonon branch came out imaginary or nearly so between the calculated wave vectors, so the run was repeated in one of 180 atoms, whose result this is.", "In the first supercell the gap's shifts at a fixed lattice, at 0 and 300 K, were −167 and −209 meV, with a slope of −0.258 meV/K, and may be far off.", "In VASP's runs for the vibrations, the gap between the wave vectors of the ground state's edges is 2.31 eV before any shift.", "The modes that slide, turn and bend the chains are therefore rough, and so is the slope, which they feed."]}, "run_times": {"this_property": ["Our DFT code, r²SCAN single point (12 atoms, 128 k-points): 9 s on 4 vCPUs (AMD EPYC).", "Our DFT code, r²SCAN DFPT permittivity and Born charges with their ground state (12 atoms, 128 k-points, further k-points of its own for the field's response): 31 s on 4 vCPUs (AMD EPYC 9R45).", "The learned potential PET-OMAD, relaxation, and quasi-harmonic phonons in supercells (12-atom unit cell): 90 s on 4 vCPUs (Intel Xeon).", "The learned potential PET-MAD, relaxation, and quasi-harmonic phonons in supercells (12-atom unit cell): 2.0 min on 4 vCPUs (Intel Xeon).", "Our DFT code, r²SCAN+rVV10 single point with band energies, 3 runs (12 atoms, 60 k-points): from 8 s to 10 s (both of those: bands at 22 k-points) on 4 vCPUs (AMD EPYC), summing to 28 s."]}}